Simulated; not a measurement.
{"material": "amorphous SiO₂/largely crystalline HfO₂ with an oxide layer of 75% Nb and 25% Sn", "family": "dipole layers between amorphous silica and largely crystalline hafnia", "design": {"dopant": "Nb", "codopant": "Sn", "share": 25}, "added_cations_1e14_per_cm2": {"Nb": 5.44, "Sn": 1.81}, "method": "Learned potentials made this structure. NEP89 quenched the two films, and PET-MAD relaxed them, and then, with every mass set to 25 u, melted the middle of the stack at 5000 K, held it at 3200 K for 4.5 ps, cooled it to 1400 K in 9 ps and then to 100 K, and relaxed it. r²SCAN at 500 eV (PAW, Γ point, dipole correction) then relaxed it for up to 12 steps, towards 0.12 eV/Å. Atoms tagged 0 stayed where the potentials put them, and those tagged 2 moved as one body. The undoped stacks' and crystalline oxides' values were calculated beforehand in the DFT code, with the same PAW files. A threshold shift is the vacuum step of a blank, which is the same stack with a layer of HfO₂, less this stack's.", "check_against_measurements": "This method missed its check: for six elements, differences between mean shifts were 0.32 V off, where 0.25 was allowed and predicting no change gives 0.44. That supports a large change's direction, and not its size. The other quantities are unchecked. No measured shift was compared for Nb. No measured shift was compared for Sn.", "limits": "There is no silicon channel, gate metal or fixed charge, and the layer was put at the interface by hand. The potentials have no explicit long-range electrostatics. PET-MAD's energies favour large dipoles more than r²SCAN's do, so it probably exaggerates differences between layers. The slab's free faces can set its gap. The melt's height is fixed by an assumed volume for each oxide, which the added thickness mostly repeats.", "note": "This is one small glass. Its step scatters from glass to glass by 0.6 to 1.2 V, depending on the layer, so only the mean of many is a prediction. A state's shares are as the DFT code divides it among the atoms, and another division would give other shares.", "zero_of_the_shifts": "The blank only adds HfO₂ to HfO₂, which should shift nothing, yet its vacuum step lies 0.26 ± 0.05 V from that of the stack with no layer, for an unknown cause. So the zero of these shifts is unsure by about that much, and those from the blank were mostly more negative than the measured ones. This layer's mean shift is negative from the blank and positive from the stack with no layer, so the calculation doesn't show which way it moves a threshold.", "threshold_shift_of_all_cells_V": {"mean": -0.261, "standard_error": 0.077, "cells": 123, "mean_from_the_stack_with_no_layer": 0.012}, "r2SCAN": {"vacuum_step_hafnia_less_silica_eV": -2.16, "slab_gap_eV": 2.902, "highest_filled_state_shares": {"Si": 0.02, "O": 0.96, "Hf": 0.01, "Nb": 0.01, "Sn": 0.0}, "lowest_empty_state_shares": {"Si": 0.0, "O": 0.32, "Hf": 0.05, "Nb": 0.62, "Sn": 0.01}, "threshold_shift_V": 0.466, "largest_force_left_eV_per_angstrom": 0.47, "dopants": {"Nb": {"effective_coordination_number": 5.14, "oxygen_bond_angstrom": 1.951, "share_of_its_oxygens_on_Si": 0.43, "share_of_its_oxygens_on_Hf": 0.4}, "Sn": {"effective_coordination_number": 4.82, "oxygen_bond_angstrom": 2.02, "share_of_its_oxygens_on_Si": 0.2, "share_of_its_oxygens_on_Hf": 0.5}}, "Si_O_Si_bridges": 38, "oxygens_on_one_Si": 20, "O_O_bonds": 0}, "structure_from_the_learned_potentials": {"cell_angstrom": [10.5, 10.5, 30.0], "elements": "Si O O O O O Si O O O O O Si Si O Si O O O Si O O O Si O Si Si Si O O Si Si O Si Si Si O O O Si Si O Si O O Si O O O O O Si O Si O O O O Si O Si O Si O O O O O O O O O O O O O O O Hf Hf O O O O O Hf Hf Hf Hf O O O O O O O Hf O Hf Hf O Hf O Hf Hf O O O O O Hf O O O O O O Hf O O O Hf O O Hf Hf O Hf O O Hf O Hf Hf O Hf O O O O O O Hf Hf O Nb O O O Sn O Nb O O Sn Nb Nb O O O O O O Nb O O O Nb O O O", "tags": "110111110011111110000100100001110110001000001000001010101010001011100111111222121221212111212211212222212221112112122112121111122212212211122211111111111111111111111111111", "positions_angstrom": [[0.029, 3.126, 11.364], [2.387, 5.162, 17.181], [5.498, 1.942, 7.955], [9.994, 10.121, 13.448], [8.744, 8.458, 17.099], [3.686, 7.899, 10.063], [2.531, 6.819, 9.668], [5.969, 1.231, 18.383], [8.62, 5.064, 6.855], [3.021, 6.167, 8.161], [2.518, 0.975, 12.327], [2.016, 2.546, 16.785], [4.966, 8.6, 10.728], [6.317, 2.755, 12.361], [9.593, 4.324, 10.848], [2.423, 4.011, 16.078], [8.028, 10.332, 15.032], [2.45, 4.68, 5.952], [6.457, 4.384, 8.184], [3.416, 8.642, 6.416], [3.221, 0.674, 7.595], [7.987, 5.77, 9.54], [1.993, 8.897, 7.212], [6.089, 3.212, 7.132], [1.738, 4.318, 14.66], [8.752, 9.887, 7.477], [2.376, 6.126, 6.646], [6.188, 8.374, 7.967], [5.011, 3.895, 6.129], [3.557, 1.524, 9.986], [4.873, 4.584, 14.238], [3.878, 1.0, 11.472], [9.232, 0.253, 6.177], [8.105, 4.917, 10.916], [2.074, 8.04, 15.177], [0.744, 7.982, 7.738], [3.233, 3.182, 7.947], [9.786, 8.64, 7.649], [1.122, 7.57, 9.271], [7.53, 5.58, 7.971], [8.826, 3.444, 6.756], [0.48, 1.343, 7.795], [0.002, 1.269, 6.235], [3.533, 9.895, 5.386], [2.296, 6.018, 11.062], [3.462, 3.5, 6.348], [7.404, 2.807, 6.285], [4.726, 8.61, 7.349], [8.807, 0.345, 8.796], [3.287, 2.171, 5.441], [5.568, 6.032, 14.555], [3.953, 1.818, 8.496], [8.675, 5.109, 14.651], [2.821, 0.724, 5.988], [3.802, 4.75, 13.068], [9.991, 2.781, 5.828], [5.554, 1.632, 15.863], [9.069, 2.975, 8.298], [9.067, 6.149, 13.497], [6.768, 6.92, 7.549], [9.789, 1.638, 8.855], [0.836, 6.633, 6.808], [8.435, 3.939, 15.734], [7.237, 9.408, 7.303], [5.627, 7.784, 11.989], [0.073, 1.977, 10.214], [4.16, 3.984, 15.663], [3.229, 7.18, 5.735], [1.272, 0.677, 5.474], [8.039, 5.929, 12.215], [1.38, 3.614, 19.165], [6.108, 8.643, 9.566], [7.039, 4.174, 16.531], [9.018, 5.369, 21.025], [2.547, 8.305, 16.728], [10.103, 5.333, 24.565], [2.046, 5.339, 24.604], [7.614, 3.59, 22.796], [2.419, 5.394, 19.176], [0.898, 0.083, 24.185], [6.26, 1.792, 20.784], [10.141, 3.582, 22.608], [2.047, 8.832, 24.605], [1.001, 9.233, 20.095], [4.848, 5.345, 24.546], [5.102, 3.56, 20.511], [3.479, 8.837, 23.07], [10.446, 3.6, 20.577], [2.63, 8.607, 18.677], [3.69, 1.866, 20.863], [4.849, 1.844, 24.548], [3.816, 8.835, 20.877], [10.14, 7.084, 22.608], [4.889, 7.089, 22.588], [3.425, 0.057, 18.91], [6.507, 3.68, 18.966], [8.731, 5.34, 23.092], [3.975, 3.338, 18.715], [8.731, 1.84, 23.092], [0.899, 7.085, 24.187], [7.616, 7.092, 22.797], [6.139, 0.093, 24.18], [4.848, 8.842, 24.544], [7.765, 1.927, 19.304], [0.9, 3.584, 24.187], [2.36, 0.085, 22.787], [4.888, 3.588, 22.592], [9.126, 8.796, 20.967], [0.31, 1.74, 14.722], [3.744, 5.241, 20.832], [6.141, 3.591, 24.18], [6.513, 9.262, 17.686], [0.048, 10.273, 16.24], [7.288, 5.342, 24.609], [6.317, 9.026, 20.322], [2.363, 3.588, 22.79], [10.104, 8.841, 24.564], [2.356, 1.858, 19.172], [8.358, 7.583, 14.055], [2.05, 1.834, 24.604], [8.61, 10.431, 19.295], [6.141, 7.092, 24.177], [5.797, 8.853, 14.682], [7.252, 1.439, 12.635], [5.16, 7.164, 20.469], [5.463, 3.068, 17.194], [8.984, 3.627, 19.183], [3.48, 1.837, 23.073], [7.291, 1.844, 24.614], [7.612, 0.094, 22.798], [7.75, 5.31, 19.466], [7.288, 8.844, 24.61], [3.479, 5.34, 23.072], [4.981, 0.151, 20.364], [2.36, 7.087, 22.785], [8.73, 8.843, 23.091], [3.863, 7.044, 18.941], [1.356, 3.725, 12.003], [1.306, 7.082, 18.976], [4.887, 0.09, 22.591], [10.108, 1.834, 24.561], [10.139, 0.081, 22.605], [10.426, 7.153, 20.496], [10.482, 1.839, 16.748], [2.441, 9.437, 14.41], [1.961, 5.36, 12.947], [0.437, 7.806, 15.223], [4.896, 2.129, 11.989], [2.569, 6.856, 14.176], [6.834, 0.366, 16.589], [8.392, 1.503, 17.338], [8.812, 1.233, 13.692], [1.022, 1.663, 20.824], [6.07, 3.635, 13.706], [1.353, 0.373, 13.756], [7.758, 8.577, 18.919], [6.339, 7.544, 13.73], [0.531, 0.976, 18.575], [0.99, 5.403, 20.766], [7.01, 3.727, 11.229], [8.267, 2.523, 14.905], [6.271, 5.332, 20.836], [9.015, 6.976, 19.074], [10.264, 0.126, 20.408], [9.034, 1.815, 20.963], [6.591, 6.956, 18.946], [9.719, 2.317, 12.5], [9.507, 8.981, 15.537], [9.772, 3.718, 16.596], [0.098, 6.083, 13.063], [4.586, 10.051, 11.331]]}, "structure_after_r2SCAN": {"cell_angstrom": [10.5, 10.5, 30.0], "elements": "Si O O O O O Si O O O O O Si Si O Si O O O Si O O O Si O Si Si Si O O Si Si O Si Si Si O O O Si Si O Si O O Si O O O O O Si O Si O O O O Si O Si O Si O O O O O O O O O O O O O O O Hf Hf O O O O O Hf Hf Hf Hf O O O O O O O Hf O Hf Hf O Hf O Hf Hf O O O O O Hf O O O O O O Hf O O O Hf O O Hf Hf O Hf O O Hf O Hf Hf O Hf O O O O O O Hf Hf O Nb O O O Sn O Nb O O Sn Nb Nb O O O O O O Nb O O O Nb O O O", "tags": "110111110011111110000100100001110110001000001000001010101010001011100111111222121221212111212211212222212221112112122112121111122212212211122211111111111111111111111111111", "positions_angstrom": [[0.241, 3.199, 11.204], [2.842, 4.768, 16.829], [5.498, 1.942, 7.955], [10.518, 10.22, 13.0], [9.606, 8.346, 16.879], [3.748, 7.93, 10.082], [2.605, 6.86, 9.616], [6.452, 0.544, 18.076], [8.62, 5.064, 6.855], [3.021, 6.167, 8.161], [3.065, 1.157, 12.583], [2.502, 2.152, 16.33], [5.071, 8.566, 10.732], [6.796, 2.625, 12.086], [9.986, 4.463, 10.53], [2.898, 3.648, 15.708], [8.601, 10.149, 14.703], [2.45, 4.68, 5.952], [6.457, 4.384, 8.184], [3.416, 8.642, 6.416], [3.221, 0.674, 7.595], [8.103, 5.824, 9.471], [1.993, 8.897, 7.212], [6.089, 3.212, 7.132], [2.19, 4.011, 14.332], [8.752, 9.887, 7.477], [2.376, 6.126, 6.646], [6.188, 8.374, 7.967], [5.011, 3.895, 6.129], [3.598, 1.468, 9.997], [5.303, 4.424, 13.906], [4.18, 1.023, 11.439], [9.232, 0.253, 6.177], [8.451, 4.907, 10.742], [2.571, 7.819, 14.822], [0.744, 7.982, 7.738], [3.233, 3.182, 7.947], [9.786, 8.64, 7.649], [1.17, 7.588, 9.276], [7.53, 5.58, 7.971], [8.826, 3.444, 6.756], [0.48, 1.343, 7.795], [0.002, 1.269, 6.235], [3.533, 9.895, 5.386], [2.511, 5.929, 10.929], [3.462, 3.5, 6.348], [7.404, 2.807, 6.285], [4.726, 8.61, 7.349], [8.807, 0.345, 8.796], [3.287, 2.171, 5.441], [5.975, 5.878, 14.293], [3.953, 1.818, 8.496], [9.04, 5.01, 14.496], [2.821, 0.724, 5.988], [4.235, 4.559, 12.737], [9.991, 2.781, 5.828], [6.015, 1.269, 15.56], [9.069, 2.975, 8.298], [9.47, 6.011, 13.326], [6.768, 6.92, 7.549], [9.789, 1.638, 8.855], [0.836, 6.633, 6.808], [8.876, 3.769, 15.492], [7.237, 9.408, 7.303], [5.818, 7.73, 11.948], [0.031, 1.897, 10.253], [4.642, 3.708, 15.31], [3.229, 7.18, 5.735], [1.272, 0.677, 5.474], [8.364, 5.85, 12.097], [1.876, 3.114, 18.715], [6.184, 8.608, 9.561], [7.532, 4.036, 16.396], [9.504, 4.881, 20.528], [3.024, 7.961, 16.383], [10.63, 4.816, 24.118], [2.573, 4.822, 24.157], [8.141, 3.074, 22.349], [2.916, 4.911, 18.809], [1.425, -0.433, 23.738], [6.761, 1.29, 20.421], [10.667, 3.066, 22.161], [2.574, 8.316, 24.157], [1.554, 8.82, 19.68], [5.374, 4.828, 24.099], [5.603, 3.055, 20.09], [4.005, 8.321, 22.623], [10.956, 3.068, 20.139], [3.161, 8.123, 18.346], [4.199, 1.387, 20.406], [5.376, 1.327, 24.101], [4.333, 8.324, 20.403], [10.667, 6.568, 22.161], [5.416, 6.573, 22.14], [3.905, -0.417, 18.475], [6.998, 3.08, 18.568], [9.258, 4.824, 22.645], [4.48, 2.87, 18.266], [9.257, 1.324, 22.645], [1.425, 6.569, 23.74], [8.143, 6.576, 22.35], [6.666, -0.424, 23.733], [5.374, 8.325, 24.097], [8.247, 1.378, 18.951], [1.426, 3.068, 23.74], [2.887, -0.432, 22.339], [5.414, 3.071, 22.144], [9.625, 8.212, 20.483], [0.628, 1.716, 14.447], [4.255, 4.714, 20.425], [6.667, 3.075, 23.732], [7.183, 8.665, 17.168], [0.809, 10.144, 15.68], [7.814, 4.826, 24.162], [6.832, 8.542, 19.855], [2.889, 3.071, 22.342], [10.63, 8.324, 24.117], [2.87, 1.364, 18.743], [8.823, 7.479, 13.871], [2.576, 1.317, 24.157], [9.096, 9.955, 18.961], [6.667, 6.576, 23.729], [6.345, 8.727, 14.606], [7.731, 1.313, 12.348], [5.71, 6.676, 20.015], [5.95, 2.76, 16.775], [9.49, 3.063, 18.765], [4.006, 1.32, 22.625], [7.817, 1.327, 24.167], [8.139, -0.423, 22.351], [8.24, 4.77, 18.916], [7.814, 8.327, 24.163], [4.005, 4.823, 22.625], [5.516, -0.332, 19.887], [2.886, 6.571, 22.338], [9.257, 8.326, 22.644], [4.394, 6.522, 18.519], [1.705, 3.568, 11.681], [1.828, 6.616, 18.648], [5.414, -0.426, 22.144], [10.634, 1.318, 24.114], [10.665, -0.436, 22.158], [10.866, 6.562, 20.052], [10.842, 1.646, 16.476], [2.967, 9.213, 14.066], [2.355, 5.136, 12.683], [0.924, 7.675, 14.772], [5.384, 2.062, 11.629], [3.041, 6.596, 13.888], [7.229, -0.116, 16.192], [8.825, 1.068, 16.982], [9.333, 1.229, 13.388], [1.568, 1.178, 20.418], [6.533, 3.482, 13.454], [1.829, 0.249, 13.791], [8.344, 8.073, 18.501], [6.761, 7.416, 13.545], [0.956, 0.562, 18.185], [1.494, 4.86, 20.369], [7.465, 3.633, 10.993], [8.615, 2.338, 14.748], [6.787, 4.813, 20.325], [9.538, 6.43, 18.522], [10.804, -0.346, 19.971], [9.571, 1.328, 20.558], [7.134, 6.481, 18.525], [9.852, 2.804, 12.492], [10.042, 8.84, 15.206], [10.22, 3.548, 16.343], [0.48, 5.85, 12.881], [4.765, 10.021, 11.329]]}, "run_times": ["melt and quench of 2 cells with the learned potential PET-MAD, 64 runs (171 atoms): 3,361 to 6,929 s each on 4 vCPUs (AMD EPYC, Intel Xeon).", "r²SCAN relaxation, 128 runs (171 atoms): 155 to 892 s each on 16 vCPUs (AMD EPYC, Intel Xeon).", "HSE06 single point, 4 runs (171 atoms): 633 to 824 s each on 16 vCPUs (AMD EPYC, Intel Xeon)."]}